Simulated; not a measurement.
{"formula": "CsKNbSe2S", "space_group": "C2/m", "property": "effective masses", "method": {"name": "r²SCAN+rVV10 without spin–orbit coupling or phonons, as the bare bands' conductivity masses, averaged over each edge's carriers at 300 K", "program": "The DFT code and BoltzTraP2 26.3.1", "known_error": "We have no test on bands as narrow as its holes', whose masses depend strongly on the functional, and whose real carriers often hop as small polarons, while in our tests the electrons' masses of 12 semiconductors were 8% off HSE06's."}, "notes": ["A carrier's mass is the harmonic mean over directions.", "The distance to the next band is the least at one k-point, among the states within 0.1 eV of the edge.", "Values are capped at 50 mₑ. A heavier mass is only rough, and the interpolation's noise can make it far too light.", "Coordinates of k are in the reciprocal axes of the conventional cell."], "caution": "The crystal's structure or ground state is in some doubt; see the notes after the results.", "structure": {"cell": {"a": 14.17, "b": 7.22, "c": 10.293, "beta": 129.25}, "sites": [["Cs", "4i", 0.2121, 0, 0.8268], ["K", "4i", 0.4181, 0, 0.6531], ["Nb", "4i", 0.1124, 0, 0.1733], ["Se", "4i", 0.1139, 0, 0.4075], ["Se", "4i", 0.3134, 0, 0.2539], ["S", "4g", 0, 0.2595, 0]], "relaxed_in": "r²SCAN+rVV10", "starting_structure": "a calculated one from the Open Quantum Materials Database"}, "values": {"electron_mass_mₑ": 1.5, "electron_masses_by_direction_mₑ": {"at 14° from the normal to the bc plane": 0.88, "along b": 2.1, "at 14° from c": 2.8}, "electron_density_of_states_mass_mₑ": 1.6, "effective_density_of_conduction_states_at_300_K_per_cm3": 5.2e+19, "conduction_bottom_at": "Γ", "distance_to_the_next_conduction_band_eV": 0.43, "hole_mass_mₑ": 3.0, "hole_masses_by_direction_mₑ": {"along b": 1.1, "along c": 14, "normal to the bc plane": "over 50"}, "hole_density_of_states_mass_mₑ": 6.5, "effective_density_of_valence_states_at_300_K_per_cm3": 4.2e+20, "valence_top_at": "zone-boundary point k = (0.5, 0.5, −0.5)", "distance_to_the_next_valence_band_eV": 1.3}, "ground_state": {"method": "r²SCAN+rVV10", "program": "dft", "energy_above_hull_meV_per_atom": 44, "magnetic_order": "none"}, "notes_on_the_results": {"notes": ["Holes, whose edge lies at the zone-boundary point k = (0.5, 0.5, −0.5): 1.09 mₑ along b, 14.3 along c and 120 normal to the bc plane, with a harmonic mean of 3.02. Their density-of-states mass, with all bands and valleys, is 6.52 mₑ. At the edge's own wavevector, the next band lies 1.41 eV lower. Among the states within 0.1 eV of the edge, that vertical distance falls to about 1.30 eV.", "The remaining notes are on the crystal's structure and ground state.", "The crystal's relaxation began in space group P-1 with 12 atoms in the primitive cell, and ended within 0.03 Å of the higher symmetry of space group C2/m.", "At its size, the gap in r²SCAN+rVV10 is typically 20 to 40% too narrow, by our tests, and can be under half the real one."]}, "run_times": {"this_property": ["r²SCAN+rVV10 single point with band energies, 5 runs (12 atoms, 36 k-points): from 18 s (bands at 71 k-points) to 38 s (bands at 296 k-points) on 16 vCPUs (Intel Xeon), summing to 2.7 min.", "BoltzTraP2, band interpolation and Boltzmann transport (12 atoms, 3 bands, 597 irreducible k-points): 6 s on 4 vCPUs (Intel Xeon).", "Together these used 43 vCPU-minutes."]}}